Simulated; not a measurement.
{"case": "Ge in place of Si at the interface of TiSi(101) on Si(001)", "method": "The results below are calculated by density functional theory, and not measured. Each follows the name of its functional. The learned potential PET-MAD relaxed 251 starting structures. From its lowest, r²SCAN in our DFT code (PAW, 500 eV, Gaussian smearing of 0.1 eV) relaxed 14 to 0.02 eV/Å on a shifted 3×3 k-mesh, and gave the listed sites' values on 6×6. The slab has a dipole correction. Its two ends are held, at the distance that PET-MAD's relaxation or else the clean cell gave, unless r²SCAN's stress across it was over 0.3 GPa and so reset that. HSE06, also in our DFT code, ran on the whole cell at r²SCAN's structures. Its value is its difference from r²SCAN on 4×4, added to r²SCAN's. Taking that on 3×3 instead moves the energies and shifts that are given by up to 0.01 eV. For 5 of HSE06's sites our DFT code warned that a state with a gap or unpaired electrons might lie lower, which wasn't pursued. Band edges are the bulk crystal's in the same functional, placed in the cell by the potential at its atoms. For the lower density, only each region's lowest site, and any undistorted rival of a distorted one, were relaxed again by r²SCAN in a wider cell, with spin where they had it and values on 3×3. The meshes leave a change of under about 0.03 eV between the densities unresolved. A site has spin only where a moment is given. Nothing has spin–orbit coupling.", "check_against_measurements": "This method failed its check against measurements: r²SCAN missed 14 segregation and partition energies at silicides and germanides by 0.46 eV (root mean square), against 0.28 eV for guessing zero, though nearly all of those rest on one study each and about half weren't at equilibrium. Its shifts at the lowest site missed 22 measured changes in the effective barrier, mostly at unknown densities of dopant, by 0.26 eV, against 0.29 eV for guessing no change, and had the right sign for only 11 of the 15 that were 0.1 eV or more. No measurement tested the segregation energy from the semiconductor's interior, which site is lowest, the barriers themselves, or any value in HSE06 or at the lower density.", "numerical_checks": "In 24 cases at contacts, r²SCAN single points in VASP came within 0.08 eV of our DFT code's for one segregation energy each and any shift, and a finer k-mesh moved those by up to 0.04 eV. A longer search found no lower site for that energy but for a form of Se in Si that only a dense sheet can take. A slab thinner by a fifth moved four dopants' energies at one contact by up to 0.07 eV from the semiconductor's interior and 0.13 eV from the metal's.", "limits": "This is one ordered interface at 0 K, with one dopant atom in each cell. It has no steps, dislocations, vacancies, clusters or second phases, which can dominate a real sample, and nothing tests whether so much of the dopant would dissolve.", "interface": "Calculated figures here are r²SCAN's, unless another method is named. TiSi (FeB type, space group Pnma, with a = 6.51, b = 3.63 and c = 4.99 Å before straining) is laid with its (101) face on Si(001), and its [0 1 0] direction along the semiconductor's [1 −1 0]. The semiconductor has r²SCAN's own lattice, and the contact is strained to fit it, by +6.0% along that direction and −6.1% across it. This orientation was picked because it fits a small cell, and needn't be the one in which a real film grows. The Si ends in a plane of 4 Si, with 2 bonds between those atoms. The next plane has 4 Si and 2 Ti, and the one over it 4 Si and 2 Ti. The bonds from the semiconductor to the contact, up to 1.2 times the sum of the covalent radii, are 8 Si–Ti of 2.70 to 2.83 Å and 2 Si–Si of 2.55 Å. The slab has 30 Å of the semiconductor under 13 Å of the contact. The contact's far face is held on the strained crystal's sites, and is bare. Hydrogen closes every bond of the semiconductor's far face. The learned potential PET-MAD searched over where each crystal ends and how the two lie, with single atoms of Ti and Si added or removed, and r²SCAN relaxed 10 of its lowest structures. The lowest of those was taken. Short anneals with that potential then found no lower arrangement of the same atoms. The search may have missed a lower structure, and kept only abrupt ones, so any mixing or further reaction of the two crystals is left out. The structure wasn't compared with a measured one.", "definitions": "The segregation energy is that of the cell with Ge on the lowest site found at the interface, less that with it on the lowest found in one side's interior, both in place of Si. It is negative where the dopant prefers the interface, which reaches from about 3.6 Å under the boundary to 4.0 Å over it. The boundary is the height at which Si, below, meets TiSi. The energies in sites count from that lowest site at the interface. Every cell is neutral and has one dopant, so in an interior too the dopants form a sheet. Its carriers can pass to the other side, 1 to 2 nm away, so that reference isn't a bulk crystal's at a set Fermi level. The shift is the doped cell's barrier for electrons less the clean cell's, from the electrostatic potential at the deep atoms of each side, so that it includes any band bending in the first 1 to 2 nm. The barrier for holes changes by as much the other way. A barrier lies between the Fermi level and a band edge of bulk Si, and is negative where the Fermi level is in that band. Ge was also tried in place of Ti or as an interstitial, with DFT only where the potential put that near the lowest. Sites that replace different atoms are compared at the chemical potentials that the crystals Si and TiSi set.", "dopant_density_in_1e14_per_cm2": 1.69, "segregation_energy_eV": {"from the interior of Si": {"r2SCAN": -0.05, "HSE06": -0.07}, "from the interior of TiSi": {"r2SCAN": -0.38, "HSE06": -0.42}}, "electron_barrier_shift_eV": {"r2SCAN": -0.01, "HSE06": -0.02}, "lowest_site_at_the_interface": {"relaxed_in": "r2SCAN", "place": "the first atomic layer of TiSi", "sort": "in place of Si", "height_over_the_boundary_A": 0.5, "neighbours": "3 Si at 2.56 to 2.57 Å and 4 Ti at 2.68 to 2.94 Å", "replaces_atom": 106}, "partition_energy_eV": {"inside TiSi less inside Si": {"r2SCAN": 0.34, "HSE06": 0.34}}, "barriers_eV": {"r2SCAN": {"clean": {"for electrons": 0.44, "for holes": 0.34}, "doped": {"for electrons": 0.43, "for holes": 0.35}}, "HSE06": {"clean": {"for electrons": 0.6, "for holes": 0.56}, "doped": {"for electrons": 0.58, "for holes": 0.58}}}, "at_a_lower_density_in_r2SCAN": {"dopant_density_in_1e14_per_cm2": 0.84, "segregation_energy_eV": {"from the interior of Si": -0.05, "from the interior of TiSi": -0.39}, "electron_barrier_shift_eV": -0.01, "neighbours_at_the_interface": "3 Si at 2.56 to 2.58 Å and 4 Ti at 2.68 to 2.94 Å"}, "sites": [{"relaxed_in": "r2SCAN", "place": "the interior of Si", "sort": "in place of Si", "height_over_the_boundary_A": -15.6, "neighbours": "4 Si at 2.39 Å", "replaces_atom": 44, "counts_as_the_interface": false, "energy_eV": {"r2SCAN": 0.05, "HSE06": 0.07}}, {"relaxed_in": "r2SCAN", "place": "the seventh atomic layer of Si", "sort": "in place of Si", "height_over_the_boundary_A": -8.8, "neighbours": "4 Si at 2.39 Å", "replaces_atom": 49, "counts_as_the_interface": false, "energy_eV": {"r2SCAN": 0.04}}, {"relaxed_in": "r2SCAN", "place": "the third atomic layer of Si", "sort": "in place of Si", "height_over_the_boundary_A": -3.3, "neighbours": "4 Si at 2.39 to 2.40 Å", "replaces_atom": 80, "counts_as_the_interface": true, "energy_eV": {"r2SCAN": 0.03, "HSE06": 0.06}, "electron_barrier_shift_eV": {"r2SCAN": -0.01, "HSE06": -0.01}}, {"relaxed_in": "r2SCAN", "place": "the second atomic layer of Si", "sort": "in place of Si", "height_over_the_boundary_A": -2.1, "neighbours": "4 Si at 2.39 to 2.48 Å and 1 Ti at 2.75 Å", "replaces_atom": 87, "counts_as_the_interface": true, "energy_eV": {"r2SCAN": 0.04}, "electron_barrier_shift_eV": {"r2SCAN": -0.02}}, {"relaxed_in": "r2SCAN", "place": "the second atomic layer of Si", "sort": "in place of Si", "height_over_the_boundary_A": -2.0, "neighbours": "4 Si at 2.39 to 2.44 Å", "replaces_atom": 81, "counts_as_the_interface": true, "energy_eV": {"r2SCAN": 0.01, "HSE06": 0.04}, "electron_barrier_shift_eV": {"r2SCAN": -0.01, "HSE06": -0.01}}, {"relaxed_in": "r2SCAN", "place": "the first atomic layer of Si", "sort": "in place of Si", "height_over_the_boundary_A": -0.9, "neighbours": "3 Si at 2.46 to 2.51 Å and 2 Ti at 2.75 Å", "replaces_atom": 82, "counts_as_the_interface": true, "energy_eV": {"r2SCAN": 0.11}, "electron_barrier_shift_eV": {"r2SCAN": 0.0}}, {"relaxed_in": "r2SCAN", "place": "the first atomic layer of TiSi", "sort": "in place of Si", "height_over_the_boundary_A": 0.5, "neighbours": "3 Si at 2.56 to 2.57 Å and 4 Ti at 2.68 to 2.94 Å", "replaces_atom": 106, "counts_as_the_interface": true, "energy_eV": {"r2SCAN": 0.0, "HSE06": 0.0}, "electron_barrier_shift_eV": {"r2SCAN": -0.01, "HSE06": -0.02}}, {"relaxed_in": "r2SCAN", "place": "the interior of TiSi", "sort": "in place of Si", "height_over_the_boundary_A": 8.5, "neighbours": "2 Si at 2.52 Å and 7 Ti at 2.58 to 2.79 Å", "replaces_atom": 132, "counts_as_the_interface": false, "energy_eV": {"r2SCAN": 0.38, "HSE06": 0.42}}, {"relaxed_in": "r2SCAN", "place": "the interior of TiSi", "sort": "in place of Si", "height_over_the_boundary_A": 8.9, "neighbours": "2 Si at 2.50 Å and 7 Ti at 2.52 to 2.70 Å", "replaces_atom": 133, "counts_as_the_interface": false, "energy_eV": {"r2SCAN": 0.4}}], "change_in_an_electrons_potential_energy": {"about": "In r²SCAN, with the dopant on that lowest site: the median over the other atoms in slices of 4 Å, against the deep atoms of Si.", "height_over_the_boundary_A": [-30, -27, -22, -18, -14, -10, -6, -2, 2, 6, 10, 13], "eV": [0.0, 0.0, 0.0, 0.0, 0.0, 0.0, 0.0, 0.0, 0.02, 0.01, 0.01, 0.01]}, "structures": {"about": "Cartesian positions in Å, both relaxed in r²SCAN. The doped one has the lowest site at the interface, and began from PET-MAD's relaxed structure. Atoms count from 1.", "cell": [[7.6993, 0.0, 0.0], [0.0, 7.6993, 0.0], [0.0, 0.0, 58.937]], "boundary_z": 38.38, "held_atoms": [1, 2, 9, 10, 17, 18, 25, 26, 33, 34, 35, 36, 37, 38, 39, 40, 143, 144, 146, 147, 148, 149, 154, 155, 157, 158, 159, 160], "clean": ["Si 3.558 3.859 7.873", "Si 3.905 5.785 9.158", "Si 5.826 1.935 10.518", "Si 5.789 3.859 11.877", "Si 0.015 0.010 13.238", "Si 0.017 1.935 14.599", "Si 1.942 5.784 15.960", "Si 1.942 0.009 17.321", "Si 3.558 0.010 7.871", "Si 3.905 1.934 9.159", "Si 5.826 5.784 10.518", "Si 5.789 0.010 11.878", "Si 0.015 3.859 13.238", "Si 0.017 5.784 14.599", "Si 1.942 1.934 15.960", "Si 1.942 3.859 17.322", "Si 7.407 3.860 7.876", "Si 0.057 5.785 9.161", "Si 1.977 1.935 10.519", "Si 1.940 3.860 11.879", "Si 3.865 0.010 13.239", "Si 3.867 1.935 14.600", "Si 5.792 5.784 15.960", "Si 5.792 0.009 17.321", "Si 7.407 0.011 7.877", "Si 0.057 1.935 9.160", "Si 1.977 5.784 10.519", "Si 1.940 0.010 11.879", "Si 3.865 3.859 13.239", "Si 3.867 5.784 14.600", "Si 5.792 1.934 15.960", "Si 5.792 3.859 17.322", "H 2.086 3.859 7.664", "H 4.129 3.859 6.501", "H 2.086 0.010 7.659", "H 4.132 0.010 6.502", "H 0.270 3.860 6.501", "H 5.933 3.861 7.679", "H 5.932 0.012 7.684", "H 0.266 0.010 6.500", "Si 3.867 3.859 18.683", "Si 3.867 5.784 20.044", "Si 5.792 1.933 21.404", "Si 5.792 3.858 22.764", "Si 0.018 0.009 24.129", "Si 0.018 1.936 25.489", "Si 1.943 5.779 26.847", "Si 1.943 0.006 28.202", "Si 3.868 3.860 29.581", "Si 3.867 0.009 18.682", "Si 3.867 1.933 20.043", "Si 5.792 5.784 21.405", "Si 5.792 0.009 22.767", "Si 0.018 3.857 24.124", "Si 0.018 5.780 25.487", "Si 1.943 1.936 26.850", "Si 1.943 3.859 28.217", "Si 3.868 0.005 29.560", "Si 0.018 3.859 18.683", "Si 0.018 5.784 20.044", "Si 1.942 1.933 21.404", "Si 1.942 3.858 22.764", "Si 3.867 0.009 24.129", "Si 3.867 1.936 25.489", "Si 5.792 5.779 26.847", "Si 5.792 0.006 28.202", "Si 0.018 3.860 29.581", "Si 0.018 0.009 18.682", "Si 0.018 1.933 20.043", "Si 1.942 5.784 21.405", "Si 1.942 0.009 22.767", "Si 3.867 3.857 24.124", "Si 3.867 5.780 25.487", "Si 5.792 1.936 26.850", "Si 5.792 3.859 28.217", "Si 0.018 0.005 29.560", "Si 3.868 5.793 30.936", "Si 5.792 1.918 32.286", "Si 5.792 3.852 33.621", "Si 0.018 0.026 35.060", "Si 0.018 1.956 36.416", "Si 1.943 4.908 37.554", "Si 3.868 1.921 30.927", "Si 5.792 5.797 32.298", "Si 5.792 0.013 33.684", "Si 0.018 3.820 34.972", "Si 0.018 5.747 36.340", "Si 1.943 2.476 37.736", "Si 0.018 5.793 30.936", "Si 1.943 1.918 32.286", "Si 1.943 3.851 33.621", "Si 3.868 0.026 35.060", "Si 3.868 1.956 36.416", "Si 5.793 4.908 37.555", "Si 0.018 1.921 30.927", "Si 1.943 5.797 32.299", "Si 1.943 0.013 33.684", "Si 3.868 3.820 34.972", "Si 3.868 5.747 36.341", "Si 5.792 2.475 37.736", "Ti 0.018 6.099 39.031", "Ti 1.943 6.933 41.613", "Ti 1.943 2.291 40.561", "Si 0.018 0.567 40.462", "Si 1.943 4.845 40.227", "Si 1.943 0.226 38.945", "Si 0.018 3.559 39.370", "Ti 0.018 1.436 42.909", "Ti 1.943 5.262 44.535", "Ti 0.018 4.492 41.888", "Si 0.018 3.557 44.438", "Si 1.943 0.146 44.112", "Si 1.943 3.149 42.990", "Si 0.018 6.550 43.343", "Ti 3.868 6.099 39.031", "Ti 5.792 6.933 41.613", "Ti 5.793 2.291 40.560", "Si 3.868 0.567 40.462", "Si 5.793 4.845 40.227", "Si 5.792 0.225 38.945", "Si 3.868 3.559 39.371", "Ti 3.868 1.436 42.909", "Ti 5.793 5.262 44.535", "Ti 3.867 4.492 41.888", "Si 3.868 3.557 44.438", "Si 5.793 0.146 44.111", "Si 5.793 3.149 42.990", "Si 3.868 6.550 43.343", "Ti 1.943 2.208 45.552", "Ti 0.018 4.408 46.861", "Ti 0.018 7.451 45.845", "Si 1.943 6.110 46.969", "Si 0.018 1.820 47.286", "Ti 5.792 2.208 45.552", "Ti 3.868 4.408 46.861", "Ti 3.868 7.451 45.845", "Si 5.793 6.110 46.969", "Si 3.868 1.820 47.286", "Ti 1.943 5.149 49.510", "Ti 1.943 0.538 48.501", "Si 0.018 6.525 48.433", "Si 1.943 3.115 48.041", "Ti 0.018 7.388 50.852", "Ti 1.943 3.520 52.437", "Ti 0.018 2.761 49.760", "Si 0.018 1.816 52.369", "Si 1.943 6.098 52.033", "Si 1.943 1.393 50.919", "Si 0.018 4.810 51.255", "Ti 5.793 5.149 49.510", "Ti 5.793 0.538 48.501", "Si 3.868 6.525 48.433", "Si 5.793 3.115 48.040", "Ti 3.868 7.388 50.852", "Ti 5.793 3.520 52.437", "Ti 3.868 2.761 49.760", "Si 3.868 1.816 52.369", "Si 5.793 6.098 52.033", "Si 5.793 1.393 50.919", "Si 3.868 4.810 51.255"], "doped": ["Si 3.558 3.859 7.823", "Si 3.905 5.785 9.109", "Si 5.826 1.935 10.470", "Si 5.790 3.861 11.831", "Si 0.016 0.012 13.193", "Si 0.019 1.937 14.555", "Si 1.943 5.787 15.917", "Si 1.944 0.013 17.279", "Si 3.558 0.010 7.822", "Si 3.905 1.934 9.109", "Si 5.826 5.785 10.470", "Si 5.790 0.011 11.831", "Si 0.016 3.862 13.192", "Si 0.019 5.786 14.555", "Si 1.943 1.938 15.917", "Si 1.944 3.863 17.280", "Si 7.407 3.860 7.826", "Si 0.057 5.785 9.111", "Si 1.977 1.936 10.471", "Si 1.941 3.861 11.831", "Si 3.866 0.012 13.193", "Si 3.868 1.937 14.555", "Si 5.793 5.787 15.917", "Si 5.794 0.013 17.279", "Si 7.407 0.011 7.827", "Si 0.057 1.935 9.111", "Si 1.977 5.785 10.471", "Si 1.941 0.011 11.832", "Si 3.866 3.862 13.193", "Si 3.868 5.787 14.555", "Si 5.793 1.938 15.917", "Si 5.793 3.863 17.280", "H 2.086 3.859 7.615", "H 4.129 3.859 6.452", "H 2.086 0.010 7.610", "H 4.132 0.010 6.452", "H 0.270 3.860 6.451", "H 5.933 3.861 7.630", "H 5.932 0.012 7.635", "H 0.266 0.010 6.451", "Si 3.869 3.864 18.642", "Si 3.869 5.790 20.004", "Si 5.794 1.939 21.366", "Si 5.794 3.865 22.727", "Si 0.019 0.017 24.093", "Si 0.019 1.944 25.454", "Si 1.944 5.789 26.814", "Si 1.945 0.017 28.169", "Si 3.870 3.870 29.551", "Si 3.869 0.014 18.641", "Si 3.869 1.939 20.004", "Si 5.794 5.791 21.366", "Si 5.794 0.016 22.730", "Si 0.019 3.866 24.088", "Si 0.019 5.789 25.452", "Si 1.944 1.947 26.816", "Si 1.945 3.869 28.185", "Si 3.869 0.017 29.529", "Si 0.019 3.864 18.642", "Si 0.019 5.790 20.004", "Si 1.944 1.939 21.366", "Si 1.944 3.865 22.727", "Si 3.869 0.017 24.094", "Si 3.869 1.944 25.454", "Si 5.794 5.788 26.815", "Si 5.794 0.016 28.170", "Si 0.020 3.870 29.550", "Si 0.019 0.014 18.641", "Si 0.019 1.939 20.004", "Si 1.944 5.791 21.367", "Si 1.944 0.016 22.731", "Si 3.869 3.866 24.088", "Si 3.869 5.789 25.453", "Si 5.794 1.946 26.817", "Si 5.794 3.868 28.185", "Si 0.021 0.017 29.529", "Si 3.869 5.805 30.905", "Si 5.795 1.930 32.259", "Si 5.795 3.868 33.589", "Si 0.020 0.038 35.037", "Si 0.016 1.974 36.386", "Si 1.944 4.934 37.530", "Si 3.870 1.933 30.899", "Si 5.795 5.812 32.267", "Si 5.795 0.026 33.658", "Si 0.017 3.838 34.944", "Si 0.014 5.759 36.322", "Si 1.945 2.525 37.687", "Si 0.021 5.805 30.905", "Si 1.945 1.928 32.261", "Si 1.945 3.864 33.596", "Si 3.870 0.037 35.037", "Si 3.873 1.973 36.385", "Si 5.794 4.903 37.547", "Si 0.021 1.932 30.898", "Si 1.945 5.808 32.270", "Si 1.945 0.023 33.659", "Si 3.873 3.837 34.944", "Si 3.875 5.758 36.322", "Si 5.794 2.471 37.719", "Ti -0.007 6.090 39.021", "Ti 1.943 6.930 41.603", "Ti 1.944 2.294 40.551", "Si 0.007 0.562 40.470", "Si 1.944 4.847 40.205", "Ge 1.944 0.222 38.832", "Si 0.016 3.556 39.359", "Ti 0.016 1.435 42.907", "Ti 1.944 5.259 44.532", "Ti 0.030 4.489 41.882", "Si 0.018 3.555 44.434", "Si 1.944 0.144 44.106", "Si 1.944 3.142 42.987", "Si 0.021 6.547 43.339", "Ti 3.895 6.089 39.021", "Ti 5.793 6.922 41.612", "Ti 5.793 2.286 40.554", "Si 3.880 0.562 40.470", "Si 5.794 4.832 40.233", "Si 5.794 0.226 38.943", "Si 3.872 3.556 39.359", "Ti 3.871 1.435 42.907", "Ti 5.793 5.260 44.534", "Ti 3.857 4.489 41.882", "Si 3.869 3.555 44.434", "Si 5.793 0.143 44.108", "Si 5.793 3.151 42.983", "Si 3.866 6.547 43.339", "Ti 1.943 2.206 45.550", "Ti 0.018 4.407 46.857", "Ti 0.020 7.449 45.842", "Si 1.943 6.108 46.967", "Si 0.018 1.818 47.284", "Ti 5.793 2.206 45.548", "Ti 3.869 4.407 46.858", "Ti 3.867 7.449 45.842", "Si 5.793 6.109 46.967", "Si 3.868 1.818 47.284", "Ti 1.943 5.148 49.510", "Ti 1.943 0.537 48.500", "Si 0.019 6.524 48.432", "Si 1.943 3.114 48.038", "Ti 0.018 7.388 50.852", "Ti 1.943 3.520 52.437", "Ti 0.019 2.761 49.759", "Si 0.018 1.816 52.369", "Si 1.943 6.098 52.034", "Si 1.943 1.393 50.920", "Si 0.018 4.810 51.255", "Ti 5.793 5.148 49.509", "Ti 5.793 0.537 48.500", "Si 3.868 6.524 48.432", "Si 5.793 3.114 48.038", "Ti 3.868 7.388 50.852", "Ti 5.793 3.520 52.437", "Ti 3.868 2.761 49.759", "Si 3.868 1.816 52.369", "Si 5.793 6.098 52.034", "Si 5.793 1.393 50.920", "Si 3.868 4.810 51.255"]}, "run_times": ["r²SCAN relaxation in our DFT code, 19 runs (160 to 320 atoms): 176 to 477 s each on 16 vCPUs (AMD EPYC).", "search of the dopant's sites with the learned potential PET-MAD (160 atoms): 518 s on 16 vCPUs (AMD EPYC).", "r²SCAN single point in our DFT code, 29 runs (160 to 320 atoms): 110 to 664 s each on 16 vCPUs (AMD EPYC).", "HSE06 single point in our DFT code, 12 runs (160 atoms): 256 to 530 s each on 32 vCPUs (AMD EPYC).", "r²SCAN band edges of a bulk crystal in our DFT code, 2 runs (2 atoms): 5 s each on 16 vCPUs (AMD EPYC).", "HSE06 band edges of a bulk crystal in our DFT code (2 atoms): 7 s on 16 vCPUs (AMD EPYC)."]}